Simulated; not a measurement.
{"formula": "K2TiOs3O12", "space_group": "C2", "property": "effective masses", "method": {"name": "r²SCAN without spin–orbit coupling or phonons, as the bare bands' conductivity masses, averaged over each edge's carriers at 300 K", "program": "The DFT code and BoltzTraP2 26.3.1", "known_error": "Our tests don't cover masses that fail their checks, or that are from a gap under 0.1 eV."}, "notes": ["Carrier masses, by BoltzTraP2 on the DFT code's bands in r²SCAN without spin–orbit coupling, whose gap is 0.07 eV. They are averaged over the carriers in all of a band edge's valleys at 300 K, with one relaxation time. Below, k is in the reciprocal axes of the conventional cell. The figures in these notes are only a guide, and aren't given as values.", "The remaining notes are on the crystal's structure and ground state.", "The magnetic orders were compared without spin–orbit coupling, which is strong on Os, and can change which is lowest.", "r²SCAN can choose the wrong magnetic order, or give one to a crystal that really has none."], "caution": "Some of these results are doubtful; see the notes after them.", "structure": {"cell": {"a": 12.36, "b": 7.166, "c": 12.398, "beta": 108.73}, "sites": [["K", "4c", 0.1793, 0, 0.0777], ["K", "4c", 0.1894, 0.5436, 0.5612], ["Ti", "4c", 0.2471, 0.9696, 0.7358], ["Os", "2a", 0, 0.4535, 0], ["Os", "2b", 0, 0.9612, 0.5], ["Os", "4c", 0.0046, 0.2107, 0.7513], ["Os", "4c", 0.0079, 0.7114, 0.7529], ["O", "4c", 0.0194, 0.7584, 0.404], ["O", "4c", 0.0228, 0.1425, 0.4022], ["O", "4c", 0.0275, 0.9604, 0.2143], ["O", "4c", 0.0332, 0.2549, 0.9142], ["O", "4c", 0.0361, 0.4551, 0.7182], ["O", "4c", 0.0366, 0.6445, 0.9055], ["O", "4c", 0.1445, 0.4696, 0.0903], ["O", "4c", 0.1483, 0.6513, 0.2786], ["O", "4c", 0.1487, 0.2675, 0.2747], ["O", "4c", 0.1593, 0.1474, 0.7885], ["O", "4c", 0.1624, 0.7685, 0.7843], ["O", "4c", 0.1638, 0.9539, 0.5841]], "relaxed_in": "r²SCAN", "starting_structure": "a calculated one from the Alexandria database"}, "values": {"electron_mass_mₑ": null, "hole_mass_mₑ": null}, "ground_state": {"method": "r²SCAN", "program": "dft", "energy_above_hull_meV_per_atom": 51, "magnetic_order": "ferrimagnetic", "kind_of_order_is_decided_in_this_method": false}, "notes_on_the_results": {"notes": ["Electrons, whose edge lies at the zone-boundary point k = (0, 0, 0.5): 0.88 mₑ along c, 1.95 along b and 12.9 normal to the bc plane, with a harmonic mean of 1.74. Their density-of-states mass, that of one band with both spins which would hold as many carriers as all their valleys do, is 1.40 mₑ. At the edge's own wavevector, the next band of its spin lies 0.33 eV higher. Among the states within 0.1 eV of the edge, that vertical distance falls to about 0.17 eV. The other spin's edge lies about 0.13 eV higher.", "Holes, whose edge lies at the zone-boundary point k = (0, 0, 0.5): 3.81 mₑ at 19° from a, 4.96 along b and 6.15 at 19° from the normal to the ab plane, with a harmonic mean of 4.79. Their density-of-states mass, that of one band with both spins which would hold as many carriers as all their valleys do, is 3.23 mₑ. At the edge's own wavevector, the next band of its spin lies 0.19 eV lower. Among the states within 0.1 eV of the edge, that vertical distance falls to about 0.02 eV. The other spin's edge lies about 0.04 eV lower.", "With a gap under 0.1 eV the masses are unsure, since a slight error in the levels could close it, or change a light mass greatly.", "The remaining notes are on the crystal's structure and ground state.", "The crystal's relaxation began in space group R-3m with 18 atoms in the primitive cell, and didn't keep that symmetry.", "The magnetic order is undecided, since most of the net moment is that of Os spins, alone or in chains or layers, on which the other spins' couplings largely cancel, and no order was obtained that differs only in that these alternate.", "Against the structure on which the magnetic orders were first compared, the lowest one's relaxation shifts atoms by up to 0.56 Å.", "Without a U, the gap in r²SCAN of a compound with moments on an open d shell can be several times too narrow."]}, "run_times": {"this_property": ["r²SCAN single point with band energies, 6 runs (36 atoms, 81 k-points, spin-polarised): from 38 s (bands at 5 k-points) to 5.6 min (bands at 212 k-points) on 16 vCPUs, summing to 17 min.", "BoltzTraP2, band interpolation and Boltzmann transport (36 atoms, 18 bands, 483 irreducible k-points): 25 s on 4 vCPUs (AMD EPYC).", "Together these used 4.6 vCPU-hours."]}}